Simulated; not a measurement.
{"property": "energy of a planar fault in a random alloy", "host": "GaAs", "host_structure": "zinc-blende", "alloy": "GaAs(1−x)Sb(x) at x = 0.75", "fault": "intrinsic stacking fault on (1 1 1)", "series": ["The intrinsic stacking fault on (1 1 1) in zinc-blende GaAs(1−x)Sb(x)"], "definition": "The energy is the excess over the same cell before it slips, for each unit of area. It's the mean over six planes, each slipped in turn in its three directions, with no atoms changing places, and so with no segregation. The alloy is taken as random, in the host's structure, and needn't be stable so.", "method": "r²SCAN, with plane waves and PAW, in a leaning periodic cell of 144 atoms with no vacuum, and one fault in its 21 Å. The cell is a special quasirandom one of our own making, with as many guests in each plane, annealed so that their pairs, and the changes in those on slipping, are near a random alloy's. Its volume and atoms were relaxed. After each slip the atoms and the cell's height relaxed again. The plane waves faded out smoothly about a cutoff of 390 eV, with Gaussian smearing of 0.02 eV, and energies are taken to zero width. It was relaxed on 2×2×1 k-points, and its energy is on 3×3×1. The DFT code's search for lower electronic states ran on each final structure, and included magnetic ones. HSE06 and PBEsol repeated every slip as single points on r²SCAN's structures, at 300 and 300 eV. The structures were scaled by 0.999 for PBEsol, which brings the pure host to that functional's own volume. HSE06 took the coarser mesh, and its energies add r²SCAN's change from that to the finer one. There is no spin–orbit coupling, and no vibration or temperature. r²SCAN took 3 such cells, from different seeds, and the energy is their mean. The other methods took the first alone, and add r²SCAN's change from that to the mean. The details below are the first's.", "known_errors": "The changes from the pure host missed their check against six measured alloys, of Cu, Ag, Ni and Ge. All fell, as measured, but five fell too far, and the median error was 91% (19 mJ/m²). In Cu that can take the energy below zero, where the measured ones stay positive. The one semiconductor was GeSi, whose measured change is within its own error. Real alloys needn't be random. Denser k-meshes moved three metallic alloys' energies by about 2 mJ/m² or less, which is up to a third of a small one. Six pure metals in this short cell were within 3 mJ/m² of their own records, which is 16% for Ag. Dilute cells from different seeds can be alike, and then understate the error.", "fault_energy_mJ_per_m2": {"r2SCAN": 47.0, "HSE06": 40.8, "PBEsol": 44.1}, "agreement": "The methods agree on the sign. They span 6.2, or 14% of their mean size.", "by_cell_r2SCAN_mJ_per_m2": [46.5, 47.7, 46.9], "by_slip_mJ_per_m2": {"r2SCAN": [44.5, 52.2, 48.7, 43.5, 47.0, 48.0, 48.8, 46.1, 41.8, 45.9, 50.8, 44.8, 48.7, 42.7, 48.5, 46.5, 46.4, 42.4], "HSE06": [38.3, 46.1, 42.3, 37.4, 40.8, 41.9, 42.7, 40.0, 35.7, 39.6, 44.6, 38.6, 42.5, 36.4, 42.3, 40.2, 40.2, 36.2], "PBEsol": [41.6, 49.1, 45.7, 40.8, 44.3, 45.0, 45.9, 43.2, 39.2, 43.0, 47.7, 42.0, 45.6, 39.8, 45.3, 43.6, 43.6, 39.7]}, "standard_deviation_of_single_slips_r2SCAN_mJ_per_m2": 2.9, "at_the_fault_r2SCAN": {"on_the_coarser_mesh_mJ_per_m2": 46.7, "expansion_along_the_normal_ang": 0.034, "bonds_across_a_plane": {"As–Ga": {"count": 9.0, "mean_ang": 2.495}, "Ga–Sb": {"count": 27.0, "mean_ang": 2.647}}}, "before_the_slip_r2SCAN": {"a_ang": 6.015, "a_over_the_host's": 1.0612, "bonds_in_the_cell": {"As–Ga": {"count": 72.0, "mean_ang": 2.497}, "Ga–Sb": {"count": 216.0, "mean_ang": 2.643}}, "mean_bader_charges_e": {"Ga": 0.47, "As": -0.73, "Sb": -0.39}, "cell_ang": [[12.759, -7.367, 0.0], [0.0, 14.733, 0.0], [0.0, 0.0, 20.836]], "atoms_ang": ["Ga 2.240 1.147 0.499", "Ga 4.256 4.956 0.562", "Ga 6.267 1.142 0.574", "Ga 8.491 4.891 0.414", "Ga 10.580 1.195 0.451", "Ga 0.137 12.209 0.380", "Ga 2.152 8.761 0.388", "Ga 4.286 -2.425 0.289", "Ga 6.391 8.750 0.371", "Ga 8.380 -2.516 0.428", "Ga 10.671 -6.173 0.428", "Ga -0.018 4.906 0.415", "As 2.204 1.242 2.995", "As 4.254 4.843 3.030", "As 6.319 1.217 3.089", "Sb 8.435 4.841 3.050", "Sb 10.581 1.204 3.103", "Sb 0.041 12.295 3.005", "Sb 2.164 8.598 3.020", "Sb 4.292 -2.369 2.975", "Sb 6.378 8.597 3.010", "Sb 8.474 -2.413 3.079", "Sb 10.668 -6.140 3.055", "Sb 0.035 4.884 3.054", "Ga 4.258 2.440 3.791", "Ga 6.249 6.076 3.831", "Ga 8.359 2.359 3.993", "Ga 10.601 6.099 3.879", "Ga 0.005 9.821 3.911", "Ga 2.155 -1.088 3.834", "Ga 4.274 9.895 3.911", "Ga 6.375 -1.102 4.027", "Ga 8.508 -4.890 3.953", "Ga 10.649 -1.266 4.060", "Ga 0.154 2.381 3.854", "Ga 2.255 6.069 3.835", "Sb 4.315 2.412 6.444", "Sb 6.373 6.105 6.467", "As 8.460 2.353 6.508", "Sb 10.619 6.094 6.508", "Sb -0.064 9.789 6.523", "Sb 2.174 -1.209 6.471", "Sb 4.283 9.866 6.552", "As 6.452 -1.183 6.546", "Sb 8.496 -4.814 6.580", "As 10.554 -1.219 6.560", "Sb 0.012 2.486 6.508", "Sb 2.106 6.132 6.479", "Ga 0.012 0.002 7.389", "Ga 2.197 3.661 7.381", "Ga 4.394 -0.072 7.337", "Ga 6.484 3.608 7.337", "Ga 8.504 0.000 7.409", "Ga 10.469 3.576 7.321", "Ga -0.143 7.284 7.320", "Ga 2.092 11.051 7.382", "Ga 4.251 7.353 7.415", "Ga 6.368 -3.510 7.471", "Ga 8.494 7.403 7.341", "Ga 10.645 -3.553 7.445", "Sb -0.014 0.048 10.014", "Sb 2.121 3.691 10.011", "Sb 4.341 -0.052 9.974", "Sb 6.411 3.654 9.990", "As 8.522 -0.056 9.948", "Sb 10.577 3.622 9.970", "Sb -0.091 7.322 9.962", "Sb 2.161 11.073 10.017", "Sb 4.282 7.379 10.048", "As 6.414 -3.590 9.975", "Sb 8.493 7.445 9.965", "As 10.575 -3.623 9.945", "Ga 2.199 1.209 10.858", "Ga 4.272 4.883 10.999", "Ga 6.521 1.145 10.811", "Ga 8.515 4.968 10.869", "Ga 10.502 1.140 10.909", "Ga -0.039 12.279 10.855", "Ga 2.073 8.572 10.825", "Ga 4.380 -2.508 10.936", "Ga 6.395 8.796 10.806", "Ga 8.500 -2.443 10.738", "Ga 10.604 -5.965 10.808", "Ga -0.134 4.835 10.801", "Sb 2.188 1.217 13.491", "As 4.266 4.868 13.491", "Sb 6.390 1.206 13.456", "Sb 8.505 4.892 13.489", "As 10.606 1.208 13.414", "Sb -0.002 12.253 13.489", "Sb 2.122 8.588 13.451", "As 4.278 -2.470 13.433", "Sb 6.356 8.643 13.457", "Sb 8.473 -2.437 13.413", "Sb 10.599 -6.105 13.478", "Sb -0.005 4.929 13.425", "Ga 4.290 2.539 14.414", "Ga 6.270 6.095 14.262", "Ga 8.599 2.368 14.279", "Ga 10.633 6.158 14.436", "Ga -0.110 9.730 14.266", "Ga 2.257 -1.313 14.296", "Ga 4.229 9.952 14.312", "Ga 6.263 -1.285 14.311", "Ga 8.483 -4.877 14.467", "Ga 10.607 -1.113 14.263", "Ga 0.008 2.455 14.325", "Ga 2.239 6.073 14.254", "As 4.257 2.445 16.935", "Sb 6.397 6.128 16.897", "Sb 8.489 2.492 16.908", "As 10.620 6.181 16.920", "Sb -0.023 9.853 16.916", "Sb 2.162 -1.218 16.955", "Sb 4.291 9.853 16.965", "Sb 6.341 -1.242 16.966", "As 8.501 -4.925 16.955", "Sb 10.591 -1.236 16.897", "Sb -0.004 2.433 16.941", "Sb 2.147 6.086 16.897", "Ga -0.083 -0.068 17.728", "Ga 2.230 3.599 17.796", "Ga 4.253 0.125 17.916", "Ga 6.259 3.629 17.773", "Ga 8.482 0.030 17.796", "Ga 10.603 3.825 17.752", "Ga -0.016 7.354 17.779", "Ga 2.148 11.058 17.912", "Ga 4.265 7.357 17.783", "Ga 6.494 -3.735 17.892", "Ga 8.596 7.414 17.697", "Ga 10.533 -3.743 17.734", "Sb 0.068 -0.039 20.375", "Sb 2.173 3.644 20.447", "As 4.265 -0.005 20.437", "Sb 6.323 3.621 20.435", "Sb 8.418 -0.029 20.427", "Sb 10.669 3.686 20.386", "Sb 0.021 7.406 20.406", "As 2.197 11.096 20.391", "Sb 4.263 7.421 20.414", "As 6.359 -3.650 20.377", "Sb 8.503 7.391 20.349", "Sb 10.572 -3.696 20.375"]}, "run_times": ["r²SCAN relaxation of the perfect crystal, in the DFT code (2 atoms): 9 s on 8 vCPUs (AMD EPYC).", "r²SCAN relaxation and single point of the perfect alloy, in the DFT code, 3 runs (144 atoms): 554 to 594 s each on 16 vCPUs (AMD EPYC).", "r²SCAN relaxation and single point of the alloy, slipped on one plane, in the DFT code, 54 runs (144 atoms): 395 to 774 s each on 16 vCPUs (AMD EPYC).", "HSE06 single points on r²SCAN's structures, in the DFT code (144 atoms): 274 s on one H100.", "PBEsol search for the perfect crystal's volume, in the DFT code (2 atoms): 3 s on 8 vCPUs (AMD EPYC).", "PBEsol single points on r²SCAN's structures, in the DFT code, 19 runs (144 atoms): 121 to 214 s each on 16 vCPUs (AMD EPYC)."]}